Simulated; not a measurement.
{"formula": "Y10Ga3Sb3", "space_group": "P-62m", "property": "a calculation that gave no result", "of": {"calculation": "the spins' linear response", "settings": {"transition": "Curie", "functional": "r2SCAN"}}, "method": {"name": "the spins' linear response, for the crystal as relaxed in r²SCAN", "program": "dft"}, "caution": "The crystal's structure or ground state is in some doubt; see the notes after the results.", "structure": {"cell": {"a": 8.756, "c": 6.529}, "sites": [["Y", "3f", 0.2408, 0, 0], ["Y", "3g", 0.7604, 0, 0.5], ["Y", "4h", "1/3", "2/3", 0.2399], ["Ga", "3f", 0.6069, 0, 0], ["Sb", "3g", 0.3967, 0, 0.5]], "relaxed_in": "r²SCAN", "starting_structure": "a calculated one from the Alexandria database"}, "ground_state": {"method": "r²SCAN", "program": "dft", "energy_above_hull_meV_per_atom": 2, "magnetic_order": "ferromagnetic", "kind_of_order_is_decided_in_this_method": false}, "notes_on_the_results": {"notes": ["The calculation in r²SCAN gave no ordering temperature. In this calculation the moments die, so there is nothing to couple.", "The remaining notes are on the crystal's structure and ground state.", "The magnetic order is undecided, since the lowest states are too close to rank with confidence. DFT often gives a metal weak moments that the real one lacks, so this one's may not be real."]}, "run_times": {"this_calculation": ["r²SCAN single point (16 atoms, 36 k-points, spin-polarised, light settings): 40 s on 4 vCPUs (AMD EPYC)."]}}